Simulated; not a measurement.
{"material": "amorphous Al₂Mg₂O₅ on monolayer MoTe₂", "family": "amorphous insulators on monolayer channels", "design": {"channel": "MoTe2", "host": "Al", "guest": "Mg", "share": 0.5, "nitrogen": 0}, "what": "one periodic stack of amorphous Al₂Mg₂O₅ and monolayer MoTe₂, with two interfaces", "formula": "Al38Mg38Mo12H8O99Te24", "method": "A stack is periodic, with one perfect trigonal prismatic sheet of 12 formula units between the two faces of a film of the insulator. The film was melted and quenched alone by the learned potential PET-MAD, with every mass set to 25 u, and four hydrogens on each face, which extra anions balance (two H₂O in an oxide). Restraints kept it within 21 Å, the anions apart, and each hydrogen on an anion near its face. That potential, with D3's dispersion, laid the sheet on the film and set the stack's height. Then r²SCAN+rVV10 relaxed its atoms for up to about eight steps at Γ, and r²SCAN at one other k-point lined up the sheet and the film's middle by the potentials at their atoms. The insulator's edges are medians over 6 cells of the glass alone, which PET-MAD quenched and r²SCAN relaxed. They are from PBE0 with 1/ε∞ of exact exchange, in one snapshot of PET-MAD's zero-point and 300 K vibrations. The sheet is cut from the 2H crystal, as r²SCAN+rVV10 relaxes that. Its edges are the free sheet's in HSE06, each moved as spin–orbit coupling moves r²SCAN's. The code is our DFT code, but for the crystal, the spin–orbit shifts and the glass's ε∞, which are VASP's.", "check_against_measurements": {"summary": "This method failed its check, against 20 barriers for holes by photoemission on MoS₂ and WS₂ of one or more layers. A change of insulator was 1.31 eV off (root mean square), where 0.5 was allowed and predicting no change gives 1.28. The values were 1.0 eV off, and the worst, one each of TiO₂ and ZnO, 2.5 eV. Three changes of channel on silica were 0.95 eV off, against 0.57. Six conduction edges by internal photoemission were from 0.4 eV too low to 1.4 eV too high. These figures are from before hydrogen was tethered to the anions in the melt. The channel's gap, which the barrier for electrons subtracts, is unchecked, as are the density, the permittivity and the bonds.", "properties": {}}, "caveats": ["The barriers rest on the dipoles of the film's faces, which the potential and the assumed amount of hydrogen set, and the standard errors leave that out. The potential feels no long-range field, and nothing keeps a film unpolarised. So a stack's barriers are for the film's middle, between faces whose own can differ by 2 eV. An insulator that is grown on a sheet may meet it quite differently, and its screening of the sheet's gap isn't included.", "A stack has a gap if r²SCAN gives it over 0.3 eV at its one k-point. The others are averaged in, and the mean is unsound if they are the majority.", "By our own rule, a cell is partly crystallised if its cations' strongest Bragg peak is over half a perfect crystal's. Glassy ones have 0.15 to 0.4 of it, and some lie between.", "The hybrid's gaps of these glasses can miss those of real films by about 2 eV either way. Silica's is 9.9 eV against a measured 8.9 (Afanas'ev and Stesmans, 2000).", "The quick quench leaves defects in some films, such as molecules of water, or silicon with under four anions."], "this_stack": {"electron_barrier_ev": 1.979, "hole_barrier_ev": 3.24, "r2scan_gap_at_one_k_point_ev": 1.515}, "mean_of_all_stacks": {"electron_barrier_ev": 2.152, "hole_barrier_ev": 3.067, "percent_with_a_gap": 100.0}, "partly_crystallised": false, "strongest_bragg_peak_of_the_cations": 0.171, "closest_pair_across_without_hydrogen": {"atoms": "Te–O", "angstrom": 3.09}, "hydrogens_on_no_anion": 0, "oxygens_with_two_or_more_hydrogens": 0, "quench_ps": 14.7, "structure_from_learned_potential": {"lattice_angstrom": [[12.271, 0.0, 0.0], [-6.135, 10.627, 0.0], [0.0, 0.0, 26.029]], "sites_fractional": [["Mo", 0.1823, 0.6437, 0.0623], ["Te", 0.8493, 0.3096, 0.9928], ["Te", 0.8478, 0.3085, 0.1317], ["Mo", 0.3464, 0.9743, 0.062], ["Te", 0.0145, 0.6423, 0.9937], ["Te", 0.0152, 0.6435, 0.1313], ["Mo", 0.1823, 0.1435, 0.0615], ["Te", 0.849, 0.8097, 0.9924], ["Te", 0.8499, 0.8091, 0.1314], ["Mo", 0.3501, 0.476, 0.0626], ["Te", 0.0153, 0.1426, 0.9924], ["Te", 0.0158, 0.1421, 0.1314], ["Mo", 0.5148, 0.8087, 0.0619], ["Te", 0.1832, 0.4749, 0.9946], ["Te", 0.1824, 0.4769, 0.131], ["Mo", 0.5165, 0.3135, 0.063], ["Te", 0.1819, 0.9765, 0.9921], ["Te", 0.1804, 0.9754, 0.13], ["Mo", 0.6835, 0.6431, 0.0621], ["Te", 0.3494, 0.3104, 0.9925], ["Te", 0.3484, 0.3097, 0.1316], ["Mo", 0.8509, 0.9759, 0.062], ["Te", 0.5159, 0.6425, 0.9932], ["Te", 0.5166, 0.6427, 0.1306], ["Mo", 0.6841, 0.1422, 0.0621], ["Te", 0.3489, 0.8095, 0.9928], ["Te", 0.3483, 0.8095, 0.1313], ["Mo", 0.8479, 0.4756, 0.0627], ["Te", 0.5145, 0.1457, 0.9957], ["Te", 0.5162, 0.1422, 0.1298], ["Mo", 0.0156, 0.81, 0.0616], ["Te", 0.6825, 0.4766, 0.9931], ["Te", 0.6836, 0.4782, 0.1325], ["Mo", 0.0144, 0.308, 0.0626], ["Te", 0.6838, 0.9746, 0.9936], ["Te", 0.683, 0.9738, 0.1301], ["O", 0.7628, 0.1713, 0.3304], ["O", 0.5222, 0.888, 0.5055], ["O", 0.4573, 0.3083, 0.4937], ["O", 0.165, 0.838, 0.754], ["O", 0.6134, 0.7763, 0.425], ["O", 0.0942, 0.4411, 0.5078], ["O", 0.3443, 0.6266, 0.3831], ["O", 0.8108, 0.9722, 0.8512], ["O", 0.0741, 0.4255, 0.6339], ["O", 0.6331, 0.0439, 0.2427], ["Mg", 0.5144, 0.7127, 0.3597], ["O", 0.4535, 0.2281, 0.6036], ["Mg", 0.9993, 0.2772, 0.7443], ["Al", 0.2401, 0.6705, 0.4043], ["Al", 0.9129, 0.3783, 0.6512], ["O", 0.1065, 0.1218, 0.8576], ["O", 0.0956, 0.8659, 0.4427], ["O", 0.7168, 0.0076, 0.5868], ["Al", 0.3023, 0.4736, 0.3671], ["Al", 0.6969, 0.2719, 0.5005], ["O", 0.3657, 0.2686, 0.3702], ["O", 0.5776, 0.0438, 0.8937], ["O", 0.9718, 0.7758, 0.6817], ["O", 0.9221, 0.2873, 0.2628], ["Al", 0.4206, 0.9464, 0.8666], ["Al", 0.1732, 0.6018, 0.521], ["Mg", 0.129, 0.8282, 0.5674], ["O", 0.1402, 0.0656, 0.7188], ["Al", 0.8124, 0.7518, 0.5478], ["O", 0.9215, 0.8844, 0.7812], ["Mg", 0.2632, 0.8819, 0.4521], ["O", 0.3343, 0.5095, 0.6444], ["Al", 0.9818, 0.7161, 0.2759], ["Al", 0.9458, 0.7418, 0.4563], ["Mg", 0.2579, 0.2685, 0.8433], ["O", 0.2488, 0.3698, 0.428], ["O", 0.2053, 0.2527, 0.6356], ["O", 0.821, 0.2413, 0.5009], ["O", 0.1809, 0.342, 0.336], ["Al", 0.1996, 0.2423, 0.3793], ["O", 0.0732, 0.6077, 0.6998], ["Al", 0.4699, 0.1798, 0.6677], ["Mg", 0.5651, 0.4687, 0.5286], ["O", 0.4328, 0.8143, 0.8538], ["O", 0.8546, 0.5906, 0.252], ["O", 0.4755, 0.9403, 0.5999], ["O", 0.8624, 0.4119, 0.8312], ["Mg", 0.1528, 0.6233, 0.6236], ["O", 0.2036, 0.8055, 0.6316], ["Al", 0.3806, 0.5692, 0.5804], ["Al", 0.9244, 0.8634, 0.6353], ["O", 0.8562, 0.4873, 0.6428], ["Al", 0.9877, 0.3836, 0.8501], ["Al", 0.7011, 0.1157, 0.6274], ["O", 0.5761, 0.3465, 0.8149], ["O", 0.8862, 0.948, 0.681], ["O", 0.8806, 0.3258, 0.7151], ["Al", 0.2421, 0.951, 0.2669], ["O", 0.9228, 0.2221, 0.8628], ["O", 0.9015, 0.5822, 0.4452], ["O", 0.0674, 0.6292, 0.5577], ["Al", 0.6828, 0.6832, 0.4432], ["O", 0.2148, 0.1478, 0.5211], ["O", 0.6667, 0.2694, 0.2604], ["O", 0.3304, 0.0656, 0.4298], ["O", 0.3021, 0.946, 0.5268], ["O", 0.7037, 0.675, 0.8082], ["Al", 0.9303, 0.6158, 0.6847], ["Al", 0.6383, 0.9108, 0.4606], ["O", 0.665, 0.2896, 0.4345], ["Mg", 0.1669, 0.0462, 0.4604], ["Al", 0.8479, 0.029, 0.5516], ["O", 0.7258, 0.9038, 0.2958], ["O", 0.22, 0.0014, 0.3271], ["Mg", 0.9366, 0.3208, 0.3449], ["O", 0.5839, 0.4841, 0.6097], ["O", 0.6797, 0.0409, 0.4206], ["Mg", 0.4314, 0.6603, 0.6855], ["Mg", 0.7149, 0.5178, 0.794], ["O", 0.2277, 0.7042, 0.4687], ["O", 0.3858, 0.4498, 0.548], ["Mg", 0.3753, 0.1518, 0.5406], ["O", 0.0035, 0.7331, 0.3418], ["O", 0.2751, 0.4327, 0.8495], ["O", 0.6114, 0.5255, 0.4208], ["Al", 0.4137, 0.9258, 0.3386], ["O", 0.5394, 0.2202, 0.7349], ["Al", 0.2454, 0.2325, 0.7147], ["O", 0.1008, 0.8374, 0.2425], ["Al", 0.5925, 0.6406, 0.7543], ["Al", 0.9828, 0.0101, 0.7361], ["O", 0.6292, 0.2089, 0.6482], ["O", 0.5326, 0.8825, 0.3332], ["O", 0.8406, 0.7754, 0.4272], ["Al", 0.3627, 0.8928, 0.6486], ["Al", 0.2124, 0.7274, 0.7325], ["Mg", 0.7497, 0.4411, 0.2886], ["Mg", 0.9546, 0.4786, 0.7615], ["O", 0.1759, 0.3401, 0.7204], ["O", 0.8389, 0.2579, 0.6073], ["Mg", 0.662, 0.2466, 0.3575], ["O", 0.5436, 0.1368, 0.5152], ["O", 0.2887, 0.6376, 0.5691], ["Mg", 0.5062, 0.1079, 0.2543], ["Mg", 0.251, 0.4909, 0.7809], ["O", 0.5348, 0.6917, 0.5974], ["Mg", 0.6941, 0.1906, 0.7233], ["O", 0.6182, 0.7071, 0.6884], ["O", 0.0642, 0.4175, 0.791], ["Mg", 0.2418, 0.9591, 0.8113], ["Al", 0.9653, 0.1068, 0.8406], ["Al", 0.3438, 0.1121, 0.3646], ["Al", 0.8259, 0.1455, 0.4519], ["Al", 0.7553, 0.1944, 0.2643], ["Al", 0.7715, 0.842, 0.8104], ["Mg", 0.5629, 0.8525, 0.5748], ["O", 0.4784, 0.0968, 0.346], ["Mg", 0.0901, 0.3911, 0.438], ["O", 0.7915, 0.7098, 0.6143], ["O", 0.9385, 0.7364, 0.5254], ["O", 0.4214, 0.0628, 0.8242], ["O", 0.0839, 0.948, 0.6105], ["O", 0.3684, 0.9208, 0.2739], ["O", 0.6782, 0.6571, 0.5114], ["Mg", 0.7371, 0.4629, 0.4082], ["O", 0.9479, 0.2404, 0.4107], ["Al", 0.5557, 0.1967, 0.8022], ["Mg", 0.9674, 0.3052, 0.5518], ["O", 0.6877, 0.1772, 0.8006], ["O", 0.1009, 0.5273, 0.3901], ["Mg", 0.4602, 0.7619, 0.7901], ["O", 0.9576, 0.1178, 0.7706], ["Al", 0.1834, 0.3786, 0.6539], ["O", 0.1137, 0.0864, 0.3962], ["Al", 0.6309, 0.6368, 0.6305], ["O", 0.7291, 0.4085, 0.5365], ["Mg", 0.1678, 0.9335, 0.6767], ["O", 0.4316, 0.6056, 0.7573], ["O", 0.4014, 0.283, 0.69], ["O", 0.3446, 0.1001, 0.2359], ["Mg", 0.669, 0.3732, 0.6096], ["Mg", 0.2418, 0.7033, 0.8558], ["Mg", 0.3063, 0.3257, 0.4939], ["O", 0.2512, 0.8646, 0.87], ["O", 0.2535, 0.6641, 0.7838], ["O", 0.6197, 0.3912, 0.3436], ["O", 0.7962, 0.0016, 0.4869], ["O", 0.3272, 0.2745, 0.7774], ["Mg", 0.7141, 0.907, 0.7016], ["Mg", 0.1128, 0.1167, 0.5831], ["Al", 0.4856, 0.3372, 0.7532], ["O", 0.3011, 0.8286, 0.3832], ["O", 0.4976, 0.7483, 0.2404], ["O", 0.5891, 0.4976, 0.74], ["O", 0.9913, 0.1634, 0.5585], ["Mg", 0.7125, 0.0077, 0.3531], ["O", 0.3565, 0.7751, 0.6931], ["O", 0.8718, 0.9058, 0.5688], ["O", 0.8437, 0.4221, 0.3507], ["O", 0.8767, 0.5865, 0.7513], ["Al", 0.5117, 0.4277, 0.3683], ["Mg", 0.9784, 0.5786, 0.3772], ["Mg", 0.0688, 0.9073, 0.3703], ["Mg", 0.977, 0.7723, 0.7588], ["O", 0.6465, 0.8326, 0.7711], ["O", 0.0953, 0.531, 0.8825], ["Mg", 0.9013, 0.5538, 0.5244], ["Mg", 0.3991, 0.3516, 0.6195], ["Mg", 0.4894, 0.2025, 0.4514], ["O", 0.3583, 0.0196, 0.6763], ["Al", 0.5853, 0.8946, 0.267], ["Al", 0.4587, 0.9769, 0.5348], ["O", 0.6885, 0.0464, 0.6881], ["O", 0.4578, 0.5254, 0.3451], ["Mg", 0.7336, 0.0865, 0.8508], ["H", 0.3228, 0.1626, 0.2269], ["H", 0.7922, 0.9065, 0.2756], ["H", 0.9779, 0.3283, 0.2346], ["H", 0.413, 0.7215, 0.23], ["H", 0.5904, 0.1181, 0.9118], ["H", 0.7893, 0.3285, 0.8226], ["H", 0.0604, 0.5482, 0.9128], ["H", 0.2531, 0.4585, 0.8807]]}, "structure_after_r2scan": {"lattice_angstrom": [[12.271, 0.0, 0.0], [-6.135, 10.627, 0.0], [0.0, 0.0, 26.029]], "sites_fractional": [["Mo", 0.1421, 0.5822, 0.0614], ["Te", 0.8066, 0.2515, 0.9915], ["Te", 0.8054, 0.248, 0.1304], ["Mo", 0.299, 0.9111, 0.0611], ["Te", 0.9713, 0.5834, 0.9951], ["Te", 0.9733, 0.5845, 0.1298], ["Mo", 0.1435, 0.0849, 0.0597], ["Te", 0.8065, 0.7494, 0.9907], ["Te", 0.8069, 0.7513, 0.1315], ["Mo", 0.3044, 0.4145, 0.061], ["Te", 0.9727, 0.0834, 0.9918], ["Te", 0.9731, 0.0823, 0.1283], ["Mo", 0.4734, 0.7528, 0.0607], ["Te", 0.1401, 0.4152, 0.9921], ["Te", 0.1391, 0.4158, 0.1308], ["Mo", 0.4734, 0.257, 0.062], ["Te", 0.1384, 0.9166, 0.9902], ["Te", 0.1391, 0.9196, 0.1301], ["Mo", 0.644, 0.5838, 0.0613], ["Te", 0.3082, 0.2525, 0.9905], ["Te", 0.305, 0.2512, 0.1304], ["Mo", 0.8039, 0.9128, 0.0601], ["Te", 0.4745, 0.5839, 0.9929], ["Te", 0.4738, 0.5841, 0.1292], ["Mo", 0.6441, 0.0821, 0.0602], ["Te", 0.3052, 0.7485, 0.9916], ["Te", 0.3058, 0.7493, 0.1309], ["Mo", 0.8015, 0.4131, 0.0622], ["Te", 0.4691, 0.0841, 0.9958], ["Te", 0.4746, 0.0828, 0.1272], ["Mo", 0.973, 0.7553, 0.0614], ["Te", 0.64, 0.4171, 0.9917], ["Te", 0.6401, 0.4185, 0.1325], ["Mo", 0.9725, 0.2519, 0.0608], ["Te", 0.64, 0.9152, 0.9903], ["Te", 0.6413, 0.9158, 0.1294], ["O", 0.7673, 0.1798, 0.3294], ["O", 0.5288, 0.8992, 0.5056], ["O", 0.4646, 0.32, 0.4933], ["O", 0.1744, 0.8519, 0.757], ["O", 0.6186, 0.7852, 0.425], ["O", 0.1, 0.4518, 0.5076], ["O", 0.3501, 0.6363, 0.3812], ["O", 0.8212, 0.9861, 0.8517], ["O", 0.0854, 0.441, 0.6359], ["O", 0.6421, 0.051, 0.2409], ["Mg", 0.521, 0.7205, 0.3593], ["O", 0.4611, 0.2405, 0.6036], ["Mg", 0.0104, 0.2916, 0.7445], ["Al", 0.247, 0.6802, 0.4036], ["Al", 0.9239, 0.393, 0.6521], ["O", 0.1178, 0.1289, 0.8564], ["O", 0.1023, 0.8747, 0.4425], ["O", 0.7245, 0.0213, 0.5872], ["Al", 0.3081, 0.4828, 0.3659], ["Al", 0.7033, 0.2818, 0.5006], ["O", 0.3716, 0.2765, 0.3701], ["O", 0.5942, 0.0644, 0.894], ["O", 0.9809, 0.7895, 0.6831], ["O", 0.9269, 0.299, 0.262], ["Al", 0.4367, 0.9662, 0.8668], ["Al", 0.1807, 0.6127, 0.5211], ["Mg", 0.137, 0.8405, 0.5678], ["O", 0.1491, 0.0785, 0.7189], ["Al", 0.8196, 0.7632, 0.5481], ["O", 0.9297, 0.8979, 0.7815], ["Mg", 0.2705, 0.8913, 0.452], ["O", 0.345, 0.5225, 0.645], ["Al", 0.9834, 0.7213, 0.2768], ["Al", 0.952, 0.752, 0.4562], ["Mg", 0.2677, 0.2796, 0.8435], ["O", 0.2544, 0.3797, 0.4273], ["O", 0.2141, 0.2656, 0.6354], ["O", 0.8267, 0.25, 0.501], ["O", 0.1881, 0.3502, 0.335], ["Al", 0.2063, 0.2514, 0.3788], ["O", 0.0834, 0.6227, 0.7024], ["Al", 0.4784, 0.1927, 0.6675], ["Mg", 0.5723, 0.4795, 0.5288], ["O", 0.4497, 0.8344, 0.8544], ["O", 0.8548, 0.5987, 0.2523], ["O", 0.4806, 0.9495, 0.6002], ["O", 0.8775, 0.4253, 0.8341], ["Mg", 0.1614, 0.6364, 0.6239], ["O", 0.2111, 0.8173, 0.6325], ["Al", 0.3895, 0.5815, 0.5807], ["Al", 0.9325, 0.8756, 0.6357], ["O", 0.868, 0.5023, 0.6437], ["Al", 0.0045, 0.3983, 0.8509], ["Al", 0.7127, 0.1311, 0.628], ["O", 0.5865, 0.3616, 0.8151], ["O", 0.8957, 0.9619, 0.6812], ["O", 0.8908, 0.3409, 0.7161], ["Al", 0.2472, 0.9555, 0.2673], ["O", 0.9392, 0.2365, 0.8634], ["O", 0.9069, 0.5917, 0.4455], ["O", 0.0757, 0.641, 0.5579], ["Al", 0.6892, 0.6931, 0.4433], ["O", 0.222, 0.1586, 0.521], ["O", 0.6692, 0.2751, 0.2595], ["O", 0.3366, 0.0747, 0.4299], ["O", 0.3084, 0.9562, 0.5269], ["O", 0.711, 0.6892, 0.8089], ["Al", 0.9401, 0.6297, 0.6864], ["Al", 0.6438, 0.9201, 0.4605], ["O", 0.672, 0.2994, 0.4346], ["Mg", 0.173, 0.0556, 0.4606], ["Al", 0.8547, 0.0405, 0.5518], ["O", 0.7382, 0.9159, 0.2958], ["O", 0.2265, 0.0093, 0.327], ["Mg", 0.9402, 0.3302, 0.3442], ["O", 0.5924, 0.4963, 0.6101], ["O", 0.6852, 0.0501, 0.4203], ["Mg", 0.4411, 0.6745, 0.6857], ["Mg", 0.7215, 0.5333, 0.7945], ["O", 0.2347, 0.713, 0.4681], ["O", 0.3929, 0.461, 0.5484], ["Mg", 0.383, 0.1636, 0.5406], ["O", 0.006, 0.7407, 0.3426], ["O", 0.2849, 0.4439, 0.8497], ["O", 0.6182, 0.5361, 0.4203], ["Al", 0.4219, 0.9344, 0.3379], ["O", 0.5499, 0.2352, 0.7349], ["Al", 0.2552, 0.2448, 0.7152], ["O", 0.1051, 0.84, 0.2441], ["Al", 0.6016, 0.6554, 0.7545], ["Al", 0.9922, 0.0234, 0.7364], ["O", 0.6378, 0.2216, 0.6481], ["O", 0.5415, 0.8917, 0.3321], ["O", 0.8466, 0.7851, 0.4271], ["Al", 0.3701, 0.9051, 0.6496], ["Al", 0.2222, 0.7421, 0.7352], ["Mg", 0.7516, 0.4472, 0.2881], ["Mg", 0.9648, 0.4926, 0.7632], ["O", 0.1873, 0.3527, 0.721], ["O", 0.85, 0.2728, 0.6082], ["Mg", 0.6665, 0.2544, 0.357], ["O", 0.5497, 0.1473, 0.5152], ["O", 0.2963, 0.6484, 0.5694], ["Mg", 0.5103, 0.112, 0.2508], ["Mg", 0.2626, 0.5064, 0.7816], ["O", 0.5439, 0.7041, 0.5976], ["Mg", 0.705, 0.2062, 0.7236], ["O", 0.6278, 0.7203, 0.6886], ["O", 0.0766, 0.4322, 0.791], ["Mg", 0.2512, 0.9755, 0.8141], ["Al", 0.977, 0.1182, 0.8408], ["Al", 0.3499, 0.1198, 0.3646], ["Al", 0.8311, 0.1546, 0.4518], ["Al", 0.7599, 0.2024, 0.2631], ["Al", 0.78, 0.8561, 0.8107], ["Mg", 0.5708, 0.8649, 0.5753], ["O", 0.4841, 0.1041, 0.3462], ["Mg", 0.0953, 0.4006, 0.4377], ["O", 0.8007, 0.7212, 0.6148], ["O", 0.9454, 0.7481, 0.5253], ["O", 0.4334, 0.0789, 0.8241], ["O", 0.0913, 0.9592, 0.6106], ["O", 0.3754, 0.9281, 0.2734], ["O", 0.6853, 0.6683, 0.5116], ["Mg", 0.7428, 0.4724, 0.4078], ["O", 0.9525, 0.2495, 0.4103], ["Al", 0.5678, 0.2131, 0.8022], ["Mg", 0.9741, 0.3163, 0.5515], ["O", 0.6995, 0.1929, 0.8008], ["O", 0.1071, 0.5368, 0.3893], ["Mg", 0.4705, 0.7795, 0.7897], ["O", 0.9676, 0.1316, 0.771], ["Al", 0.1937, 0.3917, 0.6545], ["O", 0.1198, 0.0956, 0.3961], ["Al", 0.6403, 0.6491, 0.6309], ["O", 0.7374, 0.419, 0.5365], ["Mg", 0.1757, 0.9463, 0.677], ["O", 0.4413, 0.6215, 0.7578], ["O", 0.4106, 0.2963, 0.6901], ["O", 0.3453, 0.1021, 0.2339], ["Mg", 0.6785, 0.3864, 0.6099], ["Mg", 0.2583, 0.7216, 0.859], ["Mg", 0.3132, 0.3367, 0.4941], ["O", 0.2684, 0.884, 0.8732], ["O", 0.2651, 0.6803, 0.7865], ["O", 0.6239, 0.3982, 0.3438], ["O", 0.8017, 0.011, 0.4871], ["O", 0.3373, 0.2857, 0.7778], ["Mg", 0.7243, 0.9219, 0.7015], ["Mg", 0.1206, 0.1291, 0.5832], ["Al", 0.4951, 0.3509, 0.7531], ["O", 0.3085, 0.8385, 0.3826], ["O", 0.5108, 0.7552, 0.2403], ["O", 0.5968, 0.5117, 0.7402], ["O", 0.9983, 0.1746, 0.5581], ["Mg", 0.7211, 0.0176, 0.3531], ["O", 0.366, 0.7901, 0.6953], ["O", 0.8773, 0.9168, 0.5696], ["O", 0.8486, 0.4314, 0.3503], ["O", 0.8847, 0.5991, 0.7528], ["Al", 0.5173, 0.4365, 0.3684], ["Mg", 0.9835, 0.5871, 0.3777], ["Mg", 0.0753, 0.9164, 0.3704], ["Mg", 0.9863, 0.7857, 0.7604], ["O", 0.6564, 0.8475, 0.7708], ["O", 0.112, 0.5461, 0.8835], ["Mg", 0.9094, 0.5651, 0.5245], ["Mg", 0.4072, 0.3644, 0.6196], ["Mg", 0.4958, 0.213, 0.4511], ["O", 0.3664, 0.0329, 0.6768], ["Al", 0.5967, 0.9029, 0.2663], ["Al", 0.4651, 0.9875, 0.5352], ["O", 0.7008, 0.0625, 0.6888], ["O", 0.4635, 0.5333, 0.3446], ["Mg", 0.7482, 0.1033, 0.8509], ["H", 0.3234, 0.1661, 0.2284], ["H", 0.8085, 0.9248, 0.2763], ["H", 0.9839, 0.3397, 0.234], ["H", 0.4249, 0.7262, 0.231], ["H", 0.6076, 0.1414, 0.9096], ["H", 0.8038, 0.3426, 0.8253], ["H", 0.0733, 0.5607, 0.9133], ["H", 0.2675, 0.4732, 0.8812]]}, "definitions": "The barrier for holes is the channel's valence edge less the insulator's, and that for electrons is the insulator's conduction edge less the channel's. By our own rule, the glass's valence edge passes over one filled level for every 20 anions, which in oxides usually puts it 0.2 to 0.7 eV under the highest, and with nitrogen can put it further. Its conduction edge passes over up to as many empty levels that are spread over fewer than ten atoms.", "run_times": ["r²SCAN and HSE06 on the channel in our DFT code, 2 runs (3 to 12 atoms): 17 to 235 s each on 16 vCPUs (AMD EPYC, Intel Xeon).", "melt, quench and vibrations of the glass with PET-MAD, 6 runs (126 atoms): 1,269 to 2,663 s each on 4 vCPUs (AMD EPYC, Intel Xeon).", "r²SCAN relaxation of the glass in our DFT code, 6 runs (126 atoms): 90 to 244 s each on 16 vCPUs (AMD EPYC, Intel Xeon).", "levels of the glass in our DFT code, once with HSE06 and twice with dielectric-dependent PBE0, 6 runs (126 atoms): 185 to 324 s each on 16 vCPUs (AMD EPYC).", "melt and quench of the film with PET-MAD, 16 runs (183 atoms): 3,259 to 4,164 s each on 4 vCPUs (AMD EPYC).", "relaxation of the sheet on the film with PET-MAD and D3, 16 runs (219 atoms): 639 to 955 s each on 4 vCPUs (AMD EPYC).", "r²SCAN+rVV10 relaxation of the stack in our DFT code, 16 runs (219 atoms): 109 to 239 s each on 16 vCPUs (AMD EPYC, Intel Xeon)."]}